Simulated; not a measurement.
{"formula": "Li6CuF8", "space_group": "I4/mmm", "property": "relaxed structure and formation energy", "method": {"name": "r²SCAN+U (U = 3 eV on Cu)", "program": "dft", "known_error": "On oxides, oxysalts and halides of mono- and divalent Cu in our tests, each left out of the fit of its elements' energies, it missed measured formation enthalpies by 0.02 eV per atom on average. Its competing phases and elements may have used any of our builds. Put on one zero, their energies agreed within 0.13 meV per atom in nine of ten, but about one magnetic run in fifty ended in another state."}, "notes": ["A learned potential took the relaxation's first steps, and DFT finished it. No distortion of lower symmetry was looked for, except any that an order of spins or orbitals brings, so the crystal may be unstable against one.", "The hull is built from a list of measured and predicted phases of these elements, in the same method. Most of those were relaxed by a learned potential and then loosely by DFT, which in a few left the potential's cell as it was.", "The energies of the metals with a U, and of O₂, F₂ and Cl₂, each have a shift that is fitted to measured formation enthalpies.", "A label such as Li1 counts that element's sites, in the structure's order.", "The formation energy is relative to bcc Li, Cu's fitted energy and F₂'s fitted energy.", "Its gap is called direct or indirect in the zone of the magnetic cell, which is twice as large as the crystal's primitive cell and folds its bands.", "In our tests on five chlorides and bromides, the gap in r²SCAN with a U was up to 1.5 eV too narrow. We have tested no fluoride, whose gap may be several eV too narrow.", "r²SCAN+U can choose the wrong magnetic order, or give one to a crystal that really has none.", "With a U, an order of the d orbitals can distort a crystal far more than it really does."], "caution": "Some of these results are doubtful; see the notes after them.", "values": {"formation_energy_eV_per_atom": -2.882, "energy_above_hull_meV_per_atom": 39, "band_gap_eV": 2.51, "gap_is_direct": true, "least_direct_gap_eV": 2.51, "density_g_per_cm3": 3.16, "volume_Å3_per_atom": 9.0, "magnetic_order": "antiferromagnetic", "kind_of_order_is_decided_in_this_method": true, "net_moment_μB_per_formula_unit": 0.0, "dimensions_of_bonding": 3, "is_polar": false, "nearest_neighbours_Å": {"Cu–F": 1.88, "Li–F": 1.99}, "neighbours": {"Li1": "6 F (2 at 1.99 and 4 at 2.06 Å) [LiF₆ octahedron]", "Li2": "6 F (2 at 1.99 and 4 at 2.06 Å) [LiF₆ octahedron, angles 86 to 94°]", "Cu": "6 F (2 at 1.88 and 4 at 2.03 Å) [CuF₆ octahedron]", "F1": "6 Li (2 at 1.99 and 4 at 2.06 Å)", "F2": "1 Cu at 1.88 Å and 4 Li at 2.06 Å", "F3": "4 Li (2 at 1.99 and 2 at 2.06 Å) and 1 Cu at 2.03 Å"}, "shortest_distances_of_other_pairs_Å": {"Li–Li": 2.86, "Li–Cu": 2.86}, "lowest_mixture_of_other_formulas": [{"formula": "LiF", "space_group": "Fm-3m", "share_of_atoms": 0.8, "formation_energy_eV_per_atom": -3.182, "structure_is_from": "the Materials Project"}, {"formula": "CuF2", "space_group": "P2_1/c", "share_of_atoms": 0.2, "formation_energy_eV_per_atom": -1.878, "structure_is_from": "the Materials Project"}], "energy_above_that_mixture_meV_per_atom": 39}, "structure": {"cell": {"a": 5.821, "c": 7.973}, "sites": [["Li", "4c", 0, 0.5, 0], ["Li", "8f", 0.25, 0.25, 0.25], ["Cu", "2a", 0, 0, 0], ["F", "4d", 0, 0.5, 0.25], ["F", "4e", 0, 0, 0.2362], ["F", "8h", 0.2469, 0.2469, 0]], "relaxed_in": "r²SCAN+U (U = 3 eV on Cu)", "before_relaxation": {"source": "a calculated one from the Materials Project", "space_group": "Fm-3m", "cell": {"a": 8.297}, "sites": [["Li", "24d", 0, 0.25, 0.25], ["Cu", "4a", 0, 0, 0], ["F", "8c", 0.25, 0.25, 0.25], ["F", "24e", 0.243, 0, 0]]}}, "notes_on_the_results": {"notes": ["The lowest orders that were compared lie within 1 meV per magnetic atom of each other, so in this method the crystal would order only below about 10 K, if at all, unless other pairs of spins couple more strongly.", "The crystal's relaxation began in space group Fm-3m with 15 atoms in the primitive cell, and didn't keep that symmetry.", "Through its 6 F, each Li shares edges with 8 Li and 2 Cu, and corners with 6 Li (Li–F–Li 174 to 180°). Through its 6 F, Cu shares edges with 12 Li.", "Another structure of this formula, one from the Materials Project in space group C2/m, lies 20 meV per atom above the crystal.", "Occupations of the d shells' natural orbitals, out of 1 for each spin, with U = 3 eV on Cu: Cu, majority 1.00 × 4, 0.99 and minority 1.00 × 4, 0.21.", "The electrons with a U may settle in several states, and this is the lowest that a search found in this cell. The orbitals with a U have less symmetry than the starting structure, and the atoms were free to follow."]}, "run_times": {"relaxation_and_ground_state": ["The learned potential PET-MAD, first guess at the structure, which DFT may not use (15 atoms): 10 s on 4 vCPUs (AMD EPYC).", "r²SCAN+U single point (15 atoms, 4×4×4 k-mesh, spin-polarised): 23 s on 4 vCPUs (Intel Xeon).", "r²SCAN+U search for the lowest filling of the orbitals, 3 runs (spin-polarised, light settings): from 7 s (30 atoms, 8 k-points) to 36 s (15 atoms, 16 k-points) on 4 vCPUs (Intel Xeon), summing to 73 s.", "r²SCAN+U single point, 16 runs: from 8 s (15 atoms, 4×4×4 k-mesh, spin-polarised) to 22 s (15 atoms, 7×7×7 k-mesh, spin-polarised) on 4 vCPUs, summing to 3.6 min.", "r²SCAN+U single point, 2 runs (30 atoms, spin-polarised): 6 s (32 k-points, light settings) and 13 s (150 k-points) on 16 vCPUs (Intel Xeon).", "r²SCAN+U relaxation, 2 runs (15 atoms, spin-polarised): 17 s (75 k-points, 8 steps) and 18 s (4×4×4 k-mesh, 6 steps) on 4 vCPUs (Intel Xeon).", "r²SCAN+U single point with band energies, 2 runs (30 atoms, 150 k-points, spin-polarised): 16 s (bands at 14 k-points) and 23 s (bands at 44 k-points) on 16 vCPUs (Intel Xeon).", "Together these used 39 vCPU-minutes."]}}